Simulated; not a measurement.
{"formula": "Sr2Pt3Zn4Al", "space_group": "P-4m2", "property": "optical response and colour of a metal", "method": {"name": "r²SCAN", "program": "dft", "known_error": "In our tests on 21 metals, its reflectance near 633 nm missed the measured one by 4 percentage points in the median, but by 19 to 28 in copper, TiN and AuAl₂, and in an earlier test by 38 in VN."}, "notes": ["The spectrum is that of independent particles, without local fields or spin–orbit coupling. The free electrons' damping isn't calculated, but taken as 0.1 eV. The transitions between bands are smeared by 0.1 eV, and their lifetimes, which would smooth peaks and dips, are left out.", "A reflectance is a flat surface's at normal incidence, and the colour is that of its mirror reflection in daylight. They and ε are means over polarisations. The film is free-standing and has that mean ε, and the sunlight is AM1.5G. The sphere is far smaller than the wavelength, and a value for a range is a mean over photon energy.", "The lowest plasmon is taken as the first energy at which ε₁ rises through zero with an ε₂ under 2, or under 5 if that zero is sharp. The strongest peak of energy loss can lie far higher. Over 8 eV ε₁ often grazes zero, so the plasmon can be many eV wide, and another zero could have counted. Its energy hasn't been tested against measurement."], "values": {"unscreened_plasma_energy_of_free_electrons_eV": 4.56, "least_unscreened_plasma_energy_over_polarisations_eV": 3.36, "polarisation_of_plasmon_and_onset": "across c", "lowest_plasmon_eV": 12.06, "interband_onset_eV": null, "reflectance_percent": {"450 nm": 53, "550 nm": 61, "633 nm": 66, "650 nm": 66}, "permittivity_at_633_nm": {"ε1": -11, "ε2": 16}, "interband_ε2": {"0.5 eV": 90, "0.75 eV": 54, "1 eV": 36, "1.25 eV": 21, "1.5 eV": 19, "2 eV": 15, "3 eV": 9.6, "5 eV": 5.1}, "plasmonic_quality_−ε1/ε2_at_633_nm": 0.66, "colour_CIELAB": {"L*": 82, "a*": 1, "b*": 8, "C*": 8}, "sunlight_absorbed_by_an_opaque_piece_percent": 34, "daylight_through_a_10_nm_film_percent": 32, "width_of_hyperbolic_range_eV": 0.0, "absorption_of_a_small_sphere_in_water_um2_per_um3": {"400 to 700 nm": 22, "700 to 1350 nm": 5.4}, "mean_interband_ε2_from_800_to_2500_nm": 39}, "structure": {"cell": {"a": 4.15, "c": 11.343}, "sites": [["Sr", "2g", 0, 0.5, 0.2567], ["Pt", "1a", 0, 0, 0], ["Pt", "2g", 0, 0.5, 0.6342], ["Zn", "1c", 0.5, 0.5, 0.5], ["Zn", "1d", 0, 0, 0.5], ["Zn", "2g", 0, 0.5, 0.861], ["Al", "1b", 0.5, 0.5, 0]], "relaxed_in": "r²SCAN", "starting_structure": "a calculated one from the Alexandria database"}, "ground_state": {"method": "r²SCAN", "program": "dft", "energy_above_hull_meV_per_atom": 84, "magnetic_order": "none"}, "notes_on_the_results": {"notes": ["The free electrons' plasma energy is 4.56 eV (5.0 across c and 3.4 along c). The plasmon is given for light polarised across c, where the crystal conducts best. That polarisation's ε₁ first rises through zero at 6.73 eV, but with an ε₂ of 2.5 that is too damped to count as a plasmon. With such a loss a zero counts only if its width is under a fifth of its energy, and this one's width is more than that energy. The lowest zero that is sharp, or has little loss, is the plasmon at 12.06 eV.", "For light polarised across c, the ε₂ of the transitions between bands is already over 1 at 0.3 eV, the lowest energy that is looked at, so no onset is given. A clear window, in which it stays under 1 just above the plasmon, is looked for only where the plasmon lies under 5 eV.", "At 633 nm, depending on the polarisation, it reflects 64% across c and 70% along c, a contrast of 7 points by the unrounded values.", "The absorption of a small sphere of it in water has no strong, clear peak between 0.5 and 5 eV, but rises to 101 μm² per μm³ by 5 eV. The sphere's plasmon needs ε₁ near −3.5 and a small ε₂.", "From 0.62 eV to 0.76 eV, ε₁ is negative for one polarisation and positive for another, and that is the widest of several such stretches. But to count as hyperbolic it has to be larger in size than ε₂ in both, and no such range is 0.05 eV wide. Within that stretch it comes nearest at 0.68 eV, where ε is −72 + 58i across c and 6.9 + 74i along c."]}, "run_times": {"this_property": ["r²SCAN single point with independent-particle optics (10 atoms, 324 k-points, 162-point k-mesh for the optics, 148 bands, k·p interpolation between the k-points): 1.9 min on 4 vCPUs (Intel Xeon)."]}}